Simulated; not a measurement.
{"formula": "SrMnPu2N4", "space_group": "Cmcm", "property": "magnetic ordering temperature, exchange couplings and magnons", "method": {"name": "r²SCAN linear response, with a classical Monte Carlo", "program": "The DFT code and UppASD 6.0.2", "known_error": "On insulators it came within a fifth of the measured ordering temperature for 10 of 16 in our first test, but within a quarter for only 3 of 11 in a second, where it gave 0.5 to 5 times the measured one."}, "notes": ["These values belong to the calculated collinear order, which may well not be the real one, and another order would have others.", "The spins are turned slightly, with all the electrons free to relax, and the energy is mapped on E = −Σ J e·e over pairs of unit vectors, so a positive J favours parallel spins.", "The response is on a k-mesh of 72 points, with 332 empty bands and a smearing of 0.05 eV.", "The Curie–Weiss temperature is much rougher than an ordering temperature, and can have the wrong sign where couplings compete.", "With the same couplings, quantum spins S would have mean-field and Curie–Weiss temperatures (S + 1)/S times as large as these classical ones.", "For Cr, Mn, Fe and Ni, r²SCAN's couplings are about 1.1 to 1.7 times too strong (judging by Alaei et al., arXiv:2504.15764). Classical spins order too low, which partly hides that in the temperature.", "The remaining notes are on the crystal's structure and ground state.", "A partly filled 5f shell has several states in r²SCAN, and a calculation can end in one that is up to 0.1 eV per atom above the lowest, with another gap and another ranking of the magnetic orders.", "r²SCAN puts the filled 5f levels of plutonium too high and the empty ones too low, so the real gap may be much wider than r²SCAN's.", "r²SCAN can choose the wrong magnetic order, or give one to a crystal that really has none."], "caution": "Some of these results are doubtful; see the notes after them.", "values": {"neel_temperature_K": null}, "structure": {"cell": {"a": 3.522, "b": 11.741, "c": 11.738}, "sites": [["Sr", "4c", 0, 0.0962, 0.25], ["Mn", "4c", 0, 0.8294, 0.25], ["Pu", "8f", 0, 0.3688, 0.0499], ["N", "4a", 0, 0, 0], ["N", "4c", 0, 0.4184, 0.25], ["N", "8f", 0, 0.2581, 0.6099]], "relaxed_in": "r²SCAN", "starting_structure": "a calculated one from the Alexandria database"}, "ground_state": {"method": "r²SCAN", "program": "dft", "energy_above_hull_meV_per_atom": 46, "magnetic_order": "antiferromagnetic"}, "notes_on_the_results": {"notes": ["Because of the f moments of Pu, none of the figures below is given as a value.", "In this calculation it is an insulator, with a gap of 0.43 eV. That is judged on a k-mesh, between whose points so narrow a gap may close. Its spins are Mn 3.92 and Pu 4.12 μB, with what they induce around them. Spin–orbit coupling is left out, and the functional describes the f moments of Pu badly, so what follows may be far from the truth.", "The chief couplings in meV, each with the first atom's number of such neighbours and how their spins lie: Mn–Pu −39.3 (2 at 2.97 Å, opposed), +38.6 (2 at 2.97 Å, parallel), +24.2 (2 at 4.22 Å, parallel); Pu–Pu +19.2 (1 at 3.30 Å, parallel), +22.3 (1 at 3.50 Å, parallel), −1.5 (1 at 3.50 Å, opposed), +6.1 (2 at 3.52 Å, opposed); Mn–Mn −31.6 (2 at 3.52 Å, opposed). They are chosen by strength, number and nearness, and the strongest left out is Pu–Pu +9.6 (1 at 4.70 Å, parallel).", "All of one atom's couplings add up to: Mn +286, Pu +145 meV. In such a sum each counts as positive where it favours this order. The model fades them out between 7 and 14 Å, and each sum is of the faded ones, though the chief couplings are given whole. Pairs that the crystal's symmetry relates have different couplings in this order, which no Heisenberg model on a rigid lattice would give. The couplings are therefore averaged for all but the magnons, and then add up to: Mn +114, Pu +39.5 meV. In the model, parallel spins lie 6.2 meV per spin above this order, with the structure held.", "Cooled in UppASD, the model ends in a spiral or canted state, 7.5 meV per spin below this order. That gain is 18.9% of the cooled state's energy. In that state the Pu–Pu pairs at 3.52 Å that are opposed in this order have a mean cosine of +0.70, and the Mn–Pu pairs at 4.22 Å that are parallel in this order have a mean cosine of +0.60.", "In a classical Monte Carlo (UppASD) the cooled state orders at 180 K, against 320 K in mean field. That state isn't the collinear order that was calculated. Couplings from small turns may not hold so far from the calculated order, so they suggest only that turning some spins would lower it. The Curie–Weiss temperature is +211 K for these classical spins.", "The remaining notes are on the crystal's structure and ground state.", "The ground state's moments on plutonium are the spins alone, without the orbital moments that spin–orbit coupling brings. The real moments on plutonium, and their order, may be quite different, or they may vanish.", "In its magnetic order, a distortion shifts atoms by up to 0.03 Å, which is averaged out in the structure that is given.", "The ground state's band edges weren't searched for again with spin–orbit coupling, so its gap with that may be too wide."]}, "run_times": {"this_property": ["r²SCAN single point (32 atoms, 40 k-points, spin-polarised, light settings): 94 s on 16 vCPUs (Intel Xeon).", "r²SCAN single point with exchange couplings (32 atoms, 72 k-points, spin-polarised): 79 min on 32 vCPUs (Intel Xeon).", "UppASD, classical Heisenberg Monte Carlo temperature scan with the model's ground state and spin waves (12 spins and 1,704 couplings per cell, supercells of some thousands of spins): 24 s on 16 vCPUs (Intel Xeon).", "Together these used 43 vCPU-hours."]}}